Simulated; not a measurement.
{"material": "amorphous Ti₆₂Ge₂₇Zr₁₁ oxide", "nominal_atomic_percent": {"Ge": 9.0, "O": 66.67, "Ti": 20.67, "Zr": 3.67}, "how_its_cells_were_made": "The learned potential PET-MAD-S 1.6 cooled 6 melts of about 100 atoms (starting temperature 3000 to 3700 K) at 66 to 81 K/ps, with its pressure corrected to DFT's, to 45% of their starting temperature, and then to 300 K in a few ps. VASP, in r²SCAN+rVV10 without spin, then relaxed each glass's atoms and volume at 0 K. Springs kept the hot anions from pairing. So fast a quench leaves more disorder than a real glass has, and the composition may really crystallise or unmix.", "cell": "Number 4 of 6. One cell's values scatter about the glass's.", "atoms_in_the_cell": {"Ge": 9, "O": 66, "Ti": 20, "Zr": 4}, "structure": {"method": "A learned potential's quench, last relaxed in r²SCAN+rVV10 by our DFT code.", "cubic_cell_side_angstrom": 10.814, "positions_angstrom": {"Ge": [[8.46, 7.47, 8.57], [8.63, 0.31, 3.32], [9.94, 0.91, 6.57], [6.97, 8.29, 0.29], [1.4, 9.29, 5.99], [5.0, 2.11, 4.07], [6.29, 4.72, 3.23], [10.47, 0.59, 10.0], [0.03, 5.36, 9.5]], "O": [[4.75, 7.23, 8.79], [5.29, 8.3, 0.86], [5.01, 8.62, 4.05], [5.75, 3.11, 2.87], [0.35, 4.94, 7.8], [9.69, 3.45, 3.2], [6.34, 7.03, 5.68], [9.6, 8.12, 7.46], [2.82, 8.65, 9.86], [9.71, 10.04, 2.46], [5.83, 2.08, 5.66], [8.2, 3.48, 7.25], [10.62, 2.47, 6.13], [5.66, 4.51, 7.58], [7.55, 8.68, 9.46], [2.8, 5.77, 4.17], [2.91, 7.93, 2.72], [7.19, 10.03, 0.82], [5.67, 1.7, 0.15], [4.71, 0.59, 3.39], [0.48, 7.82, 1.85], [0.08, 10.3, 6.48], [8.01, 1.52, 2.23], [5.39, 4.76, 5.1], [7.15, 3.77, 9.89], [9.61, 3.98, 9.79], [10.35, 9.59, 10.45], [9.21, 6.35, 9.7], [5.97, 10.01, 6.77], [1.18, 5.15, 2.45], [3.76, 10.51, 8.2], [1.4, 2.16, 3.08], [7.46, 4.81, 1.8], [0.84, 7.89, 5.1], [3.57, 2.94, 4.71], [7.2, 10.53, 4.02], [0.74, 7.01, 9.65], [9.93, 1.36, 8.36], [1.06, 3.99, 4.89], [7.73, 5.04, 4.19], [2.45, 10.2, 4.96], [3.04, 3.38, 1.77], [9.72, 5.31, 1.1], [5.26, 6.12, 2.88], [3.39, 5.97, 0.66], [1.77, 8.7, 7.62], [8.23, 0.54, 6.51], [4.42, 2.24, 7.99], [1.26, 0.05, 9.24], [7.24, 6.32, 8.01], [8.59, 8.39, 4.87], [3.73, 7.93, 6.4], [6.7, 6.36, 10.58], [2.55, 10.79, 1.73], [9.79, 0.95, 4.48], [1.37, 4.48, 10.29], [10.2, 6.38, 3.82], [0.43, 1.48, 0.51], [8.34, 7.73, 1.3], [2.97, 2.1, 10.38], [6.88, 1.59, 8.62], [8.79, 1.22, 10.42], [4.58, 4.34, 9.89], [2.96, 4.5, 6.8], [1.82, 2.26, 7.69], [9.13, 5.85, 6.18]], "Ti": [[3.0, 4.25, 0.11], [2.34, 4.1, 3.48], [4.23, 7.12, 1.68], [3.69, 8.69, 8.13], [1.14, 8.73, 9.42], [7.32, 0.95, 0.66], [1.16, 6.78, 3.23], [2.75, 1.17, 8.77], [9.88, 8.73, 1.29], [6.54, 0.88, 6.95], [2.03, 1.62, 1.31], [8.54, 2.78, 8.82], [9.79, 7.37, 5.63], [10.81, 2.53, 4.18], [5.53, 2.7, 9.52], [4.42, 3.56, 6.52], [8.19, 5.1, 0.08], [9.22, 5.13, 2.82], [1.21, 3.74, 6.82], [5.68, 5.81, 9.08]], "Zr": [[3.46, 9.9, 3.31], [7.27, 5.14, 6.26], [6.69, 9.0, 5.18], [4.45, 6.79, 4.98]]}}, "density": {"method": "The volume that VASP's r²SCAN+rVV10 gave after the learned potential's quench.", "known_error": "It was 4% from the measured density (root mean square) in 45 oxide glasses and dense films.", "g_per_cm3": 3.98}, "thermal_conductivity": {"method": "Calculated by the harmonic theory of Allen and Feldman, in r²SCAN+rVV10 without spin, by our plane-wave PAW DFT code. That relaxed the cell's atoms again at its volume, to 0.003 eV/Å, and found its force constants by perturbation theory, at 500 eV and Γ. They were interpolated to 4×4×4 wavevectors, with the long-ranged forces of the Born charges. A mode's diffusivity sums its couplings to the others by the heat flux, and we gave that sum's delta function a Gaussian's standard deviation of 1.2 meV, which is four spacings of the lower half of the modes. The modes have Bose–Einstein statistics, and the structure is frozen at every temperature. Anharmonicity, the long free paths of sound waves, any electrons' heat and a film's interfaces are left out.", "known_error": "It usually reads low, and it failed its check on films. For about 55 bulk oxide glasses at room temperature, it gave a median 0.8 of the measured value, and 0.65 to 1.1 for eight in ten. About a quarter of those were measured as diffusivities, which we multiplied by our own heat capacities. For 19 oxide and nitride films the median was 0.8 too, but that range was 0.5 to 1.6, and it predicted the changes between one laboratory's films no better than assuming none. In–Zn and In–Ga–Zn oxides read 0.45 to 0.75, and no oxide of Hf or Zr could be checked. Other temperatures are nearly unchecked, and the cold values can be much lower still, as Si₃N₄'s was at 100 K.", "at_300_k_w_per_m_k": 0.977, "along_x_y_and_z_at_300_k_w_per_m_k": [1.03, 0.962, 0.942], "by_temperature_w_per_m_k": {"100 K": 0.479, "150 K": 0.671, "200 K": 0.806, "250 K": 0.905, "300 K": 0.977, "400 K": 1.07, "500 K": 1.13, "600 K": 1.16}}, "dielectric_response": {"method": "Perturbation theory in r²SCAN+rVV10 by our DFT code, on a shifted 2×2×2 mesh, with the ions' part from the harmonic modes at Γ. One soft mode can dominate that part in a cell.", "known_error": "These weren't themselves checked against measurements. In 356 oxide cells both constants were a median 2% above those of a method in VASP, whose static constant erred by about 25% against measured oxides. That one was 1.6 to 1.8 times too high for five of nine films with much La or Zr, and only 0.4 to 0.6 of the four highest measured constants, those of Nb₂O₅, SrTa₂O₆, LaLuO₃ and a bismuth borate.", "electronic_dielectric_constant": 4.28, "static_dielectric_constant": 16.4, "mean_born_charges_e": {"Ge": 4.15, "O": -2.32, "Ti": 4.73, "Zr": 5.25}}, "run_times": ["r²SCAN+rVV10 relaxation, perturbation theory with a field and Allen–Feldman sums in our DFT code (99 atoms): 539 s on 16 vCPUs (AMD EPYC)."]}